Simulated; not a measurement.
{"formula": "UHO", "space_group": "F-43m", "property": "plasma frequency and Fermi velocity", "method": {"name": "r²SCAN", "program": "The DFT code and BoltzTraP2 26.3.1", "known_error": "In our tests on 28 metals, its plasma frequencies missed the measured ones by 13% in the median and were mostly too high, most of all in the magnets Fe and FeSn, at 1.7 and 2.6 times the measured."}, "notes": ["BoltzTraP2 interpolated the bands from 1989 irreducible k-points. The sums over the Fermi surface are at 300 K, without spin–orbit coupling, averaged over magnetic domains. The plasma frequency is Drude's, unscreened. All electrons are taken to have one mean free path λ, which isn't calculated. Correlations that make electrons heavier are left out.", "In reality an actinide's 5f bands are much changed by spin–orbit coupling and by correlation, which are left out, so these figures are only a rough guide wherever those bands reach the Fermi level.", "These are the figures of the magnetic order that is given, and can change much with that order.", "The remaining notes are on the crystal's structure and ground state.", "A partly filled 5f shell has several states in r²SCAN, and a calculation can end in one that is up to 0.1 eV per atom above the lowest, with another gap and another ranking of the magnetic orders. In our tests, r²SCAN's volumes for metals with moments on uranium ran from 4% too small to 7% too large.", "DFT can miss strong correlation in the 5f bands of uranium, so the real states at the Fermi level may be quite different.", "Without a U, r²SCAN can turn an insulating oxide or halide with moments into a metal.", "r²SCAN can give a metal moments that are too large, or that the real one lacks, and can choose the wrong order."], "caution": "The crystal's structure or ground state is in some doubt; see the notes after the results.", "structure": {"cell": {"a": 5.463}, "sites": [["U", "4a", 0, 0, 0], ["O", "4c", 0.25, 0.25, 0.25], ["H", "4d", 0.75, 0.75, 0.75]], "relaxed_in": "r²SCAN", "starting_structure": "a calculated one from the Alexandria database"}, "values": {"plasma_frequency_eV": 1.27, "rms_fermi_velocity_1e5_m_per_s": 1.34, "resistivity_times_mean_free_path_1e-16_ohm_m2": 45.4, "spin_polarisation_of_current_percent": 100}, "ground_state": {"method": "r²SCAN", "program": "dft", "energy_above_hull_meV_per_atom": 62, "magnetic_order": "ferromagnetic", "kind_of_order_is_decided_in_this_method": false}, "notes_on_the_results": {"notes": ["The mean plasma frequency is 1.27 eV for the majority spin and 0.01 eV for the minority spin, which add in squares. In these sums the two spins have 0.47 and 0.00 states per eV and atom. With one relaxation time, the current's spin polarisation is 100%, in favour of the majority spin.", "The remaining notes are on the crystal's structure and ground state.", "The ground state's moments on uranium are the spins alone, without the orbital moments that spin–orbit coupling brings. The real moments on uranium, and their order, may be quite different, and in many such metals they vanish.", "A distortion to a lower symmetry strains the crystal by up to 1.3% and shifts atoms by up to 0.02 Å, which is averaged out in the structure that is given.", "Spin–orbit coupling takes the ground state's density of states at the Fermi level from 0.49 to 0.59 per eV per atom."]}, "run_times": {"this_property": ["r²SCAN single point with band energies, 11 runs (12 atoms, 588 k-points, spin-polarised): from 23 s (bands at 56 k-points) to 98 s (bands at 663 k-points) on 16 vCPUs, summing to 9.6 min.", "BoltzTraP2, band interpolation and Boltzmann transport, 5 runs (12 atoms, 15 bands): from 4 s (56 irreducible k-points) to 33 s (1,989 irreducible k-points) on 4 vCPUs (AMD EPYC), summing to 58 s.", "Together these used 2.6 vCPU-hours."]}}